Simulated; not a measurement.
{"formula": "SnTa(PO4)3", "space_group": "R3c", "property": "lattice thermal conductivity", "of": {"temperature_K": 300}, "method": {"name": "harmonic phonons by finite displacements in r²SCAN", "program": "Our DFT code for the forces and phonopy 4.13 for the interpolation, with our own scripts for the force constants and sums", "known_error": "In our tests of r²SCAN, 11 of 136 crystals with a measured structure had an imaginary mode, and in 7 crystals whose lowest mode was at 20i to 73i cm⁻¹, VASP's lay within 9 cm⁻¹ of it."}, "notes": ["The values leave out spin–orbit coupling.", "The remaining notes are on the crystal's structure and ground state.", "In a wide-gap oxide of Ti, V, Nb, Ta, Mo or W, the gap in r²SCAN is typically 0 to 15% below the measured edge of absorption, by our tests."], "caution": "Some of these results are doubtful; see the notes after them.", "structure": {"cell": {"a": 8.667, "c": 22.494}, "sites": [["Sn", "6a", 0, 0, -0.0002], ["Ta", "6a", 0, 0, 0.212], ["P", "18b", 0.002, 0.2861, 0.1046], ["O", "18b", 0.0377, 0.2012, 0.7609], ["O", "18b", 0.0401, 0.2094, 0.0498], ["O", "18b", 0.1566, 0.4716, 0.1138], ["O", "18b", 0.1674, 0.4683, 0.826]], "relaxed_in": "r²SCAN", "starting_structure": "a calculated one from the Materials Project"}, "values": {"conductivity_W_per_m_K": null}, "ground_state": {"method": "r²SCAN", "program": "our DFT code", "energy_above_hull_meV_per_atom": 0, "magnetic_order": "none"}, "notes_on_the_results": {"notes": ["No conductivity was calculated, since the Boltzmann equation needs every phonon to be real.", "There are imaginary modes at 2 of the 4 wavevectors that were calculated. The lowest calculated mode is 48i cm⁻¹ at Γ. It has 96% of its kinetic energy on O, and moves the atoms mostly perpendicular to c. O moves furthest. So the crystal would distort at 0 K, unless zero-point motion prevents it. Heat can make such a structure stable, which harmonic phonons can't show."]}, "run_times": {"this_property": ["Our DFT code, r²SCAN single point (34 atoms, 32 k-points): 29 s on 4 vCPUs (AMD EPYC).", "Our DFT code, r²SCAN single point, 153 runs: from 9 s (34 atoms, 32 k-points) to 35 s (68 atoms, 16 k-points) on 16 vCPUs (AMD EPYC), summing to 60 min.", "Our DFT code, r²SCAN DFPT permittivity and Born charges with their ground state (34 atoms, 25 k-points, further k-points of its own for the field's response): 24 s on 16 vCPUs (AMD EPYC).", "phonopy, phonon spectrum and thermal properties from given force constants (34 atoms): 10 s on 4 vCPUs (AMD EPYC).", "phonopy, phonon density of states from given force constants (34 atoms): 5 s on 4 vCPUs (AMD EPYC).", "Together these used 16 vCPU-hours."]}}